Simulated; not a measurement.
{"formula": "TeSe2", "space_group": "P2_1", "property": "Bader charges", "method": {"name": "r²SCAN+rVV10, with Bader's analysis of the density", "program": "our DFT code", "known_error": "In our tests on over 100 crystals, our DFT code's and VASP's mean charges of an element differed by 0.01 e in the median, and by about 0.3 e at most, in perchlorates, where our DFT code's match a calculation with all the electrons."}, "notes": ["Sites are numbered by element in the order of the structure's list, and are given only where an element's atoms differ by 0.05 e or more.", "A Bader charge is not an oxidation state: in a salt it's usually smaller, and in an alloy it also counts how the atoms share the space.", "Our own script averages the atoms' charges, and gives any maximum of the density on a bond between two like atoms of a non-metal or metalloid to those atoms.", "The values leave out spin–orbit coupling.", "The remaining notes are on the crystal's structure and ground state.", "Without spin–orbit coupling, a narrow gap in r²SCAN+rVV10 of a compound of Sb, Te, Hg or Tl can be too wide as well as too narrow."], "values": {"mean_charges_e": {"Te": 0.41, "Se": -0.2}, "charges_of_unlike_sites_e": {"Se1": -0.17, "Se2": -0.23}, "mean_basin_volumes_Å3": {"Te": 34.9, "Se": 29.2}}, "structure": {"cell": {"a": 5.245, "b": 4.15, "c": 8.799, "beta": 102.66}, "sites": [["Te", "2a", 0.0989, 0, 0.2296], ["Se", "2a", 0.2839, 0.8975, 0.8781], ["Se", "2a", 0.489, 0.391, 0.331]], "relaxed_in": "r²SCAN+rVV10", "starting_structure": "a calculated one from the Alexandria database"}, "ground_state": {"method": "r²SCAN+rVV10", "program": "our DFT code", "energy_above_hull_meV_per_atom": 28, "magnetic_order": "none"}, "notes_on_the_results": {"notes": ["The remaining notes are on the crystal's structure and ground state.", "The crystal lies 28 meV per atom above another structure of this formula, one from the Materials Project in space group C2."]}, "run_times": {"this_property": ["Our DFT code, r²SCAN+rVV10 single point with Bader charges (6 atoms, 210 k-points): 29 s on 4 vCPUs (AMD EPYC)."]}}